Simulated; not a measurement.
{"formula": "Fe3Al2", "space_group": "Fdd2", "property": "band gap", "method": {"name": "HSE06, without phonons or spin–orbit coupling", "program": "dft", "known_error": "In our tests HSE06 closed several narrow gaps, of up to 0.3 eV, and an optical one of 0.75 eV. A zero can also be false where the real crystal has a lower symmetry."}, "notes": ["The remaining notes are on the crystal's structure and ground state.", "r²SCAN puts the magnetic metals Cr, Fe and Co too low in energy beside many of their compounds, so one that has been made can seem unstable, most of all where that element is among its competing phases.", "r²SCAN can give a metal moments that are too large, or that the real one lacks, and can choose the wrong order."], "values": {"band_gap_eV": 0.0}, "structure": {"cell": {"a": 8.737, "b": 12.414, "c": 4.671}, "sites": [["Fe", "8a", 0, 0, 0], ["Fe", "16b", 0.0333, 0.0983, 0.4624], ["Al", "16b", 0.0264, 0.1985, 0.9391]], "relaxed_in": "r²SCAN", "starting_structure": "a calculated one from the Alexandria database"}, "ground_state": {"method": "r²SCAN", "program": "dft", "energy_above_hull_meV_per_atom": 82, "band_gap_eV": 0.0, "magnetic_order": "ferromagnetic"}, "notes_on_the_results": {"notes": ["Neither spin has a gap at the Fermi level in HSE06."]}, "run_times": {"this_property": ["HSE06 single point with band energies (10 atoms, 162 k-points, bands at 9 k-points, spin-polarised): 7.5 min on 16 vCPUs (AMD EPYC).", "HSE06 single point, with its SCF unconverged, 2 runs (10 atoms, 162 k-points, spin-polarised): 81 s to 2.1 min each on 16 vCPUs (AMD EPYC).", "Together these used 2.9 vCPU-hours."]}}